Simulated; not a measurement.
{"material": "amorphous Sb₄₃S₅₇", "family": "infrared chalcogenide glasses", "design": {"base": "S", "second": "Sb", "second_percent": 43, "third": null, "third_percent": 0, "fourth": null, "fourth_percent": 0}, "nominal_atomic_percent": {"S": 57.0, "Sb": 43.0}, "method": "One cell of this glass, which learned potentials quenched from the melt and DFT then relaxed. One cell's values scatter about the glass's. The melts were cooled under a load, which was chosen to bring six trial glasses near their measured densities. So fast a quench leaves more disorder than a real glass has, and the composition may really crystallise or unmix. VASP then calculated the cells in r²SCAN+rVV10 at one k-point, without spin. A cell counts as relaxed if no force is over 0.15 eV/Å. A learned potential proposes how the ions follow a strain or a field, and directions in which it slides are pinned. That can leave one cell's modulus a fifth too high. The moduli are Voigt's averages, an upper bound. Neighbours are counted within 0.4 Å of the sum of their covalent radii but not across four-membered rings, and their means are over the atoms. The mean bond length averages each kind of bond's median. The formation energy is from the elements' crystals and molecules, whose runs had their own cutoff and k-meshes, with no correction. The electrons' responses are plain r²SCAN's. The spectrum is of independent electrons on a finer mesh, with the empty bands raised by HSE06's shift. Tauc's line is fitted where α is 100,000 to 400,000 per cm. The index is at 1550 nm, from that spectrum alone. The index leaves out the defects' absorption, below the Tauc gap or under 0.25 eV in r²SCAN. A nearly gapless cell's index can be a fifth from the others'.", "check_against_measurements": {"summary": "Against measurements on chalcogenide films and glasses, this method's mean error, and its root-mean-square error in a change, were: density 3% low and 4% (32 cases, and 1 with no value); Young's modulus 14% low and 20% (32 cases); index 7% high and 11% (18 cases); dielectric constant κ 4% high and 24% (8 cases, and 2 with no value); Tauc gap 22% low and 29% (27 cases). Over amorphous materials of all sorts, they were 1% high and 2% for 50 bond lengths, and 1% high and 13% for 53 coordination numbers. Between like materials the Tauc gap did no better than predicting no change. There were too few cases to judge dielectric constant κ. No formation energy or thermal conductivity was compared.", "properties": {"density": {"bar": "met", "least_change_taken_as_resolved": "10%"}, "Young's modulus": {"bar": "missed, with an error in a change of 20%, against a bar of 13% and 44% for predicting no change", "least_change_taken_as_resolved": "22%"}, "refractive index": {"bar": "missed, with an error in a change of 11%, against a bar of 3.5% and 22% for predicting no change", "least_change_taken_as_resolved": "13%"}, "mean bond length": {"bar": "missed, with an error in a change of 2.7% among films, against a bar of 2% and 22% for predicting no change", "least_change_taken_as_resolved": "4%"}, "mean coordination number": {"bar": "missed, with an error in a change of 13% (15% among films), against a bar of 10% and 69% for predicting no change", "least_change_taken_as_resolved": "17%"}}, "failed": {"Tauc gap, between like materials": "an error in a change of 29%, against a bar of 9% and 24% for predicting no change"}}, "atoms_in_the_cell": {"S": 56, "Sb": 42}, "density_g_per_cm3": 4.223, "youngs_modulus_gpa": 18.268, "mean_coordination": 2.551, "mean_bond_length_angstrom": 2.522, "formation_energy_ev_per_atom": -0.2, "bulk_modulus_gpa": 15.161, "shear_modulus_gpa": 7.031, "failures": [], "structure_from_the_learned_potential": {"cubic_cell_side_angstrom": 13.903, "positions_angstrom": {"S": [[10.486, 9.883, 8.684], [12.042, 4.388, 9.308], [9.544, 5.966, 11.592], [1.729, 2.64, 1.729], [10.714, 0.577, 3.27], [6.118, 6.053, 8.912], [8.881, 2.878, 5.383], [2.915, 6.825, 10.446], [7.847, 10.423, 3.794], [3.651, 10.469, 0.192], [1.433, 5.904, 3.47], [7.27, 10.79, 0.571], [0.654, 6.366, 7.612], [10.204, 13.471, 9.113], [0.377, 9.273, 1.535], [8.024, 11.345, 10.961], [9.611, 13.404, 13.265], [13.015, 7.905, 10.328], [12.095, 1.519, 6.379], [3.697, 0.911, 4.321], [8.0, 11.661, 7.055], [0.656, 9.112, 5.274], [7.238, 13.657, 4.118], [9.888, 2.493, 11.394], [1.178, 1.259, 9.558], [8.103, 6.857, 0.735], [12.292, 3.811, 3.693], [5.957, 5.157, 5.333], [5.748, 5.325, 12.313], [12.463, 12.3, 1.201], [10.435, 9.88, 13.364], [13.568, 2.925, 12.195], [6.378, 1.925, 12.836], [7.629, 1.89, 8.416], [3.667, 9.016, 7.875], [6.362, 2.728, 2.497], [4.462, 13.059, 7.263], [7.025, 8.326, 6.326], [4.092, 8.253, 4.515], [3.173, 3.329, 11.448], [11.737, 11.611, 6.062], [9.68, 6.042, 3.865], [4.169, 3.245, 7.594], [12.949, 13.401, 11.772], [11.007, 4.523, 0.528], [1.928, 6.049, 13.831], [11.171, 7.063, 6.925], [4.411, 0.021, 0.759], [5.141, 9.418, 11.233], [4.832, 5.83, 2.007], [1.14, 3.017, 5.426], [11.127, 9.38, 3.487], [3.277, 12.69, 10.92], [1.636, 12.557, 2.265], [0.897, 11.113, 8.423], [0.906, 13.197, 5.601]], "Sb": [[4.999, 11.727, 12.406], [12.681, 1.591, 10.289], [5.738, 7.116, 0.068], [13.077, 1.478, 4.095], [1.654, 1.432, 11.974], [8.105, 6.355, 7.484], [11.87, 0.405, 13.791], [0.206, 7.804, 13.402], [13.128, 10.764, 4.119], [6.767, 0.716, 1.065], [0.626, 5.953, 10.115], [2.33, 10.653, 6.496], [2.814, 9.247, 10.164], [5.204, 13.632, 9.531], [9.909, 3.678, 3.068], [10.57, 11.583, 10.651], [9.88, 0.577, 5.56], [2.928, 3.333, 3.773], [2.598, 1.002, 6.557], [8.753, 8.29, 9.577], [9.612, 11.558, 1.102], [4.549, 3.513, 13.484], [8.69, 4.657, 13.487], [8.4, 0.689, 10.397], [2.978, 7.508, 2.375], [12.53, 5.017, 6.923], [6.628, 10.243, 9.046], [11.951, 7.004, 3.515], [6.361, 1.953, 4.868], [6.302, 7.27, 4.058], [9.149, 9.775, 5.741], [0.428, 4.753, 1.441], [3.991, 11.963, 2.164], [4.381, 5.734, 7.19], [6.226, 11.71, 5.309], [8.146, 9.308, 12.67], [11.48, 6.968, 0.636], [5.422, 2.671, 9.624], [9.591, 4.345, 9.762], [12.851, 8.607, 7.962], [13.273, 12.94, 7.505], [0.742, 11.382, 0.286]]}}, "structure_relaxed_by_dft": {"cubic_cell_side_angstrom": 13.954, "positions_angstrom": {"S": [[10.582, 9.828, 8.466], [12.048, 4.495, 9.339], [9.384, 5.914, 11.492], [1.663, 2.747, 1.735], [10.631, 0.759, 3.363], [6.495, 5.92, 9.02], [8.972, 3.087, 5.575], [2.966, 6.866, 10.601], [7.929, 10.516, 3.784], [3.572, 10.483, 0.091], [1.349, 5.932, 3.465], [7.43, 10.676, 0.562], [0.815, 6.338, 7.62], [10.249, 13.535, 9.027], [0.131, 9.381, 1.478], [8.063, 11.351, 11.012], [9.392, 13.448, 13.549], [13.117, 7.984, 10.285], [12.162, 1.542, 6.445], [3.726, 1.013, 4.298], [8.069, 11.66, 7.056], [0.759, 9.281, 5.216], [7.185, 13.666, 4.175], [10.222, 2.185, 11.714], [1.133, 1.175, 9.585], [8.07, 6.507, 0.795], [12.293, 3.931, 3.787], [6.006, 5.244, 5.326], [5.74, 5.147, 12.329], [12.394, 12.678, 1.309], [10.719, 10.111, 13.347], [13.641, 2.923, 12.211], [6.427, 1.763, 12.963], [7.748, 1.764, 8.558], [3.704, 9.139, 8.009], [6.33, 2.699, 2.551], [4.586, 13.246, 7.217], [6.634, 8.636, 6.316], [3.934, 8.268, 4.465], [3.219, 3.132, 11.515], [11.848, 11.618, 6.206], [9.66, 6.227, 3.903], [4.28, 3.295, 7.681], [12.795, 13.577, 11.823], [11.058, 4.589, 0.448], [1.613, 6.105, 13.75], [11.342, 6.956, 6.82], [4.416, 13.851, 0.752], [5.225, 9.415, 11.31], [4.704, 5.883, 1.914], [1.132, 3.012, 5.46], [11.181, 9.495, 3.594], [3.486, 12.704, 10.902], [1.48, 12.654, 2.15], [0.948, 11.048, 8.463], [1.074, 13.145, 5.575]], "Sb": [[5.149, 11.725, 12.542], [12.624, 1.739, 10.28], [5.821, 6.999, 13.936], [13.011, 1.546, 4.135], [1.605, 1.305, 11.973], [8.567, 6.315, 7.599], [11.508, 0.737, 13.649], [13.895, 7.913, 13.435], [13.186, 10.958, 4.222], [6.765, 0.615, 1.213], [0.702, 6.029, 10.104], [2.387, 10.824, 6.472], [2.878, 9.303, 10.272], [5.342, 13.646, 9.49], [9.857, 3.782, 3.294], [11.515, 11.734, 10.146], [9.882, 0.77, 5.703], [2.848, 3.492, 3.78], [2.541, 0.932, 6.555], [8.973, 8.317, 9.622], [9.817, 11.57, 1.192], [4.586, 3.348, 13.551], [8.764, 4.481, 13.411], [8.609, 0.538, 10.591], [2.894, 7.546, 2.335], [12.763, 4.937, 6.979], [6.72, 10.248, 9.23], [11.925, 7.136, 3.471], [6.136, 1.816, 4.881], [6.237, 7.418, 4.17], [8.96, 9.64, 5.818], [0.278, 4.805, 1.455], [3.793, 11.908, 2.105], [4.696, 5.786, 7.362], [6.265, 11.577, 5.332], [8.426, 9.459, 12.65], [11.299, 7.052, 0.59], [5.594, 2.647, 9.643], [9.536, 4.372, 9.564], [12.878, 8.638, 7.887], [13.298, 12.831, 7.851], [0.361, 11.543, 0.263]]}}, "run_times": ["melt and quench on a learned NEP in LAMMPS, and an anneal on PET-MAD-S 1.6, 6 runs (98 to 102 atoms): 1,008 to 1,159 s each on 4 vCPUs (AMD EPYC).", "r²SCAN+rVV10 relaxation in VASP, 6 runs (98 to 102 atoms): 738 to 1,848 s each on 16 vCPUs (AMD EPYC, Intel Xeon).", "r²SCAN response to a field in VASP, 4 runs (98 to 102 atoms): 886 to 2,461 s each on 16 vCPUs (AMD EPYC).", "r²SCAN+rVV10 force constants in VASP, 4 runs (98 to 102 atoms): 440 to 758 s each on 16 vCPUs (AMD EPYC, Intel Xeon).", "r²SCAN+rVV10 elastic constants in VASP, 6 runs (98 to 102 atoms): 659 to 1,171 s each on 16 vCPUs (AMD EPYC, Intel Xeon).", "HSE06 levels in VASP, 4 runs (98 to 102 atoms): 141 to 190 s each on 16 vCPUs (AMD EPYC, Intel Xeon).", "r²SCAN optical spectrum in VASP, 4 runs (98 to 102 atoms): 268 to 616 s each on 16 vCPUs (AMD EPYC, Intel Xeon)."]}